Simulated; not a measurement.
{"formula": "GdF3", "space_group": "Pnma", "property": "phonon spectrum", "method": {"name": "harmonic phonons by finite displacements in r²SCAN", "program": "The DFT code for the forces and phonopy 4.13 for the interpolation, with our own scripts for the force constants and sums", "known_error": "In our tests of r²SCAN on magnetic insulators, mostly with a U, the highest optical frequency at Γ, without any longitudinal shift, was typically 1% from the measured one and at worst 35% (17 crystals), and the entropy, which lacks the spins' part, up to 22% too low (4)."}, "notes": ["The force constants are from frozen waves at 8 distinct wavevectors, on a superlattice that is at least 8 Å across.", "The LO–TO splitting is from Born charges and ε∞ found by perturbation theory with PBEsol, on the crystal as relaxed in PBEsol, so the longitudinal modes and the highest frequency are less sure than the rest.", "On a superlattice under 10 Å across the displacements may be off by 5% or more, since it has few of the long waves on which they rest.", "The sums over the modes are given whether or not the crystal survives to each temperature, and leave out anharmonicity, thermal expansion and the spins' part.", "An instability between the calculated wavevectors could be missed, as could a weak one to a uniform strain.", "The Debye temperature is that of a Debye spectrum with the same mean frequency, and can lie far from the usual one, which rests on the sound waves.", "The dispersion's lines are in the reciprocal axes of the conventional cell, and run from Γ up to the wave that doubles the primitive cell. A point with * is interpolated, which is least sure for the lowest branches, and can make a real mode imaginary. At ζ = 0 the longitudinal modes have their shift for that direction. On a superlattice under 10 Å across, a low mode with * can be off by half or more, as one was in our test of HfVGe.", "Wavevectors q are in the reciprocal axes of the conventional cell.", "The remaining notes are on the crystal's structure and ground state.", "The gap of a halide in r²SCAN is typically 25 to 35% too narrow, by our tests.", "r²SCAN can choose the wrong magnetic order, or give one to a crystal that really has none."], "caution": "The crystal's structure or ground state is in some doubt; see the notes after the results.", "structure": {"cell": {"a": 6.561, "b": 6.982, "c": 4.387}, "sites": [["Gd", "4c", 0.1314, 0.25, 0.0647], ["F", "4c", 0.4798, 0.25, 0.9199], ["F", "8d", 0.1653, 0.564, 0.8878]], "relaxed_in": "r²SCAN", "starting_structure": "a calculated one from the Open Quantum Materials Database"}, "values": {"has_imaginary_modes": false, "highest_frequency_cm-1": 495, "optical_frequencies_at_gamma_cm-1": [88, 93, 108, 123, 124, 126, 129, 134, 158, 165, 177, 184, 194, 203, 204, 205, 208, 221, 230, 238, 239, 249, 249, 262, 269, 284, 297, 306, 316, 324, 324, 326, 327, 331, 342, 347, 354, 370, 374, 386, 392, 419, 420, 477, 495], "frequencies_at_zone_boundary_cm-1": {"q = (0, 1/2, 0)": [63, 63, 64, 64, 113, 113, 117, 117, 121, 121, 146, 146, 155, 155, 177, 177, 216, 216, 224, 224, 225, 225, 236, 236, 255, 255, 265, 265, 296, 296, 309, 309, 329, 329, 339, 339, 341, 341, 363, 363, 382, 382, 393, 393, 462, 462, 485, 485], "q = (1/2, 0, 0)": [69, 69, 70, 70, 99, 99, 125, 125, 131, 131, 155, 155, 164, 164, 175, 175, 197, 197, 210, 210, 211, 211, 266, 266, 271, 271, 279, 279, 283, 283, 313, 313, 317, 317, 329, 329, 345, 345, 349, 349, 387, 387, 408, 408, 435, 435, 494, 494], "q = (0, 1/2, 1/2)": [80, 80, 107, 107, 122, 122, 144, 144, 145, 145, 156, 156, 168, 168, 176, 176, 189, 189, 200, 200, 231, 231, 232, 232, 257, 257, 260, 260, 282, 282, 292, 292, 317, 317, 327, 327, 345, 345, 359, 359, 393, 393, 400, 400, 454, 454, 477, 477], "q = (1/2, 1/2, 0)": [81, 81, 81, 81, 108, 108, 108, 108, 144, 144, 144, 144, 172, 172, 172, 172, 192, 192, 192, 192, 235, 235, 235, 235, 277, 277, 277, 277, 305, 305, 305, 305, 317, 317, 317, 317, 357, 357, 357, 357, 389, 389, 389, 389, 472, 472, 472, 472], "q = (1/2, 0, 1/2)": [86, 86, 94, 94, 99, 99, 132, 132, 166, 166, 170, 170, 172, 172, 181, 181, 195, 195, 200, 200, 207, 207, 235, 235, 247, 247, 276, 276, 286, 286, 308, 308, 314, 314, 323, 323, 340, 340, 347, 347, 390, 390, 390, 390, 467, 467, 475, 475], "q = (0, 0, 1/2)": [91, 91, 92, 92, 125, 125, 127, 127, 143, 143, 168, 168, 172, 172, 182, 182, 183, 183, 211, 211, 215, 215, 248, 248, 255, 255, 266, 266, 268, 268, 304, 304, 311, 311, 332, 332, 338, 338, 352, 352, 387, 387, 392, 392, 459, 459, 484, 484], "q = (1/2, 1/2, 1/2)": [92, 92, 92, 92, 124, 124, 124, 124, 151, 151, 151, 151, 181, 181, 181, 181, 198, 198, 198, 198, 222, 222, 222, 222, 265, 265, 265, 265, 292, 292, 292, 292, 322, 322, 322, 322, 340, 340, 340, 340, 409, 409, 409, 409, 461, 461, 461, 461]}, "dispersion_cm-1": {"(ζ, 0, 0)": {"ζ = 0": [0, 0, 0, 88, 93, 108, 123, 124, 126, 129, 134, 158, 165, 177, 184, 194, 203, 204, 205, 208, 230, 237, 239, 249, 249, 262, 269, 284, 295, 297, 316, 324, 324, 326, 327, 331, 342, 347, 353, 354, 374, 386, 392, 419, 420, 447, 486, 495], "ζ = 1/4*": [36, 37, 67, 94, 94, 101, 106, 124, 128, 130, 139, 159, 176, 180, 184, 185, 195, 196, 202, 205, 221, 225, 255, 257, 257, 268, 274, 281, 289, 291, 315, 320, 321, 323, 326, 337, 339, 343, 350, 353, 379, 391, 395, 417, 424, 444, 489, 495], "ζ = 1/2": [69, 69, 70, 70, 99, 99, 125, 125, 131, 131, 155, 155, 164, 164, 175, 175, 197, 197, 210, 210, 211, 211, 266, 266, 271, 271, 279, 279, 283, 283, 313, 313, 317, 317, 329, 329, 345, 345, 349, 349, 387, 387, 408, 408, 435, 435, 494, 494]}, "(0, ζ, 0)": {"ζ = 0": [0, 0, 0, 88, 93, 108, 123, 124, 126, 129, 134, 158, 165, 177, 184, 203, 204, 205, 208, 221, 230, 238, 238, 239, 249, 249, 262, 269, 297, 306, 309, 316, 324, 324, 326, 327, 331, 342, 354, 370, 374, 386, 392, 419, 420, 477, 484, 495], "ζ = 1/4*": [33, 33, 67, 83, 85, 108, 120, 123, 124, 129, 138, 157, 163, 167, 173, 190, 211, 213, 218, 222, 227, 234, 236, 238, 245, 261, 263, 264, 299, 300, 302, 315, 326, 327, 332, 334, 334, 355, 357, 362, 369, 378, 402, 411, 430, 481, 486, 486], "ζ = 1/2": [63, 63, 64, 64, 113, 113, 117, 117, 121, 121, 146, 146, 155, 155, 177, 177, 216, 216, 224, 224, 225, 225, 236, 236, 255, 255, 265, 265, 296, 296, 309, 309, 329, 329, 339, 339, 341, 341, 363, 363, 382, 382, 393, 393, 462, 462, 485, 485]}, "(0, 0, ζ)": {"ζ = 0": [0, 0, 0, 88, 93, 108, 123, 124, 126, 129, 158, 165, 174, 177, 184, 194, 203, 204, 205, 219, 221, 230, 238, 239, 249, 262, 269, 282, 284, 297, 306, 324, 324, 326, 327, 331, 342, 347, 354, 370, 374, 384, 392, 406, 420, 462, 477, 495], "ζ = 1/4*": [51, 54, 85, 95, 107, 112, 128, 130, 140, 140, 154, 156, 166, 182, 184, 189, 197, 201, 208, 218, 219, 232, 238, 239, 245, 260, 263, 267, 273, 287, 312, 315, 316, 317, 326, 339, 343, 346, 353, 355, 372, 380, 394, 400, 440, 472, 481, 486], "ζ = 1/2": [91, 91, 92, 92, 125, 125, 127, 127, 143, 143, 168, 168, 172, 172, 182, 182, 183, 183, 211, 211, 215, 215, 248, 248, 255, 255, 266, 266, 268, 268, 304, 304, 311, 311, 332, 332, 338, 338, 352, 352, 387, 387, 392, 392, 459, 459, 484, 484]}}, "density_of_states": {"bin_width_cm-1": 25, "percent_of_modes": [0, 1, 2, 6, 6, 7, 7, 9, 7, 5, 7, 6, 7, 9, 4, 5, 3, 1, 4, 3]}, "mean_frequency_cm-1": 254, "mean_frequency_by_element_cm-1": {"Gd": 145, "F": 290}, "debye_temperature_of_the_mean_frequency_K": 487, "widest_gap_cm-1": 0, "zero_point_energy_meV_per_atom": 47.2, "vibrational_free_energy_meV_per_atom": {"50 K": 47, "100 K": 45, "200 K": 33, "298 K": 12, "600 K": -92, "1000 K": -289}, "vibrational_entropy_J_per_K_mol_atoms": {"50 K": 1.5, "100 K": 6.2, "200 K": 16.4, "298 K": 24.6, "600 K": 40.7, "1000 K": 53.2}, "isochoric_heat_capacity_J_per_K_mol_atoms": {"50 K": 3.6, "100 K": 10.6, "200 K": 18.7, "298 K": 21.7, "600 K": 24.1, "1000 K": 24.6}, "isochoric_specific_heat_at_298_K_J_per_g_K": 0.405, "mean_on_site_force_constant_N_per_m": {"Gd": 242, "F": 105}, "rms_displacement_along_one_axis_at_298_K_Å": {"Gd": 0.066, "F": 0.094}, "rms_displacement_along_one_axis_at_0_K_Å": {"Gd": 0.03, "F": 0.06}, "rms_displacement_by_axis_at_298_K_Å": {"Gd": {"a": 0.065, "b": 0.062, "c": 0.07}, "F": {"a": 0.091, "b": 0.093, "c": 0.096}}}, "measured": ["Measured: heat capacity 88.4 J/(mol K) (298.15 K).", "Measured: standard entropy 114.8 J/(mol K) (298.15 K).", "Measured: standard entropy 114.8 J/(mol K) (298.15 K, calorimetric value)."], "ground_state": {"method": "r²SCAN", "program": "dft", "energy_above_hull_meV_per_atom": 0, "magnetic_order": "ferromagnetic", "kind_of_order_is_decided_in_this_method": false}, "notes_on_the_results": {"notes": ["The optical frequencies at Γ are without the shift of the longitudinal modes, which takes none above the highest.", "The zone's boundary is listed only where a wave doubles the cell. The softest mode there has 80% of its kinetic energy on Gd and 20% on F, and moves the atoms mostly along a. Gd moves furthest.", "The spectrum has no gap wider than 6 cm⁻¹.", "The forces are those of its calculated ferromagnetic order at 0 K.", "The remaining notes are on the crystal's structure and ground state.", "The magnetic order is undecided, since the lowest states are too close to rank with confidence.", "The gap depends on the order: in r²SCAN and on the same k-points, another state, with opposed spins and no net moment, has a gap that is 0.13 eV wider."]}, "run_times": {"this_property": ["r²SCAN single point (16 atoms, 64 k-points, spin-polarised): 26 s on 4 vCPUs (AMD EPYC).", "r²SCAN single point, 59 runs (spin-polarised): from 9 s (16 atoms, 64 k-points) to 38 s (32 atoms, 32 k-points) on 16 vCPUs, summing to 27 min.", "PBEsol single point, 2 runs (16 atoms, spin-polarised): 10 s (48 k-points) and 27 s (180 k-points) on 4 vCPUs (AMD EPYC).", "PBEsol relaxation (16 atoms, 48 k-points, spin-polarised, 9 steps): 25 s on 4 vCPUs (AMD EPYC).", "PBEsol single point with band energies, 2 runs (16 atoms, 180 k-points, spin-polarised): 13 s (bands at 25 k-points) and 18 s (bands at 89 k-points) on 16 vCPUs (AMD EPYC).", "PBEsol DFPT permittivity and Born charges with their ground state (16 atoms, 48 k-points, further k-points of its own for the field's response, spin-polarised): 23 s on 16 vCPUs (AMD EPYC).", "phonopy, phonon spectrum and thermal properties from given force constants (16 atoms): 4 s on 4 vCPUs (AMD EPYC).", "phonopy, phonon density of states from given force constants (16 atoms): 3 s on 4 vCPUs (AMD EPYC).", "phonopy, phonon dispersion from given force constants (16 atoms): 2 s on 4 vCPUs (AMD EPYC).", "Together these used 7.6 vCPU-hours."]}}